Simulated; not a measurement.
{"material": "HfO2 with Ba on 3.12% of the cation sites and compensating vacancies on 1.56% of the O sites, as a (111) film at -1% biaxial strain", "series": ["Fluorite oxides with 1 Ba on cation sites and 1 anion vacancy, in a cell of 32 formula units, as a (111) film at -1% strain: the host changes", "HfO2 with 1 X on cation sites and 1 anion vacancy, in a cell of 32 formula units, as a (111) film at -1% strain: the element X changes", "HfO2 with 1 Ba on cation sites and 1 anion vacancy, in a cell of 32 formula units, as a (111) film: the strain changes"], "method": "Plane-wave PAW DFT in our DFT code, with static nuclei, in a neutral periodic cell of 32 formula units, Hf31BaO63. Structures were searched with the learned potential PET-MAD, which also proposed the steps, and relaxed on r²SCAN+rVV10's forces at the k-point (¼, ¼, ¼). Values in r²SCAN, PBEsol and LDA are each relaxed again in that functional, on its own lattice, and HSE06's are single points on the r²SCAN+rVV10 structures. Energies, gaps and charges are taken on four k-points that include Γ, after a search for lower electronic states, which also tries spin in the main method, and in the others if the gap is narrow. A gap is between the last filled and the first empty level there, a defect's included. The smooth cutoff is centred at 570 eV, or 510 eV in HSE06. The film is a bulk cell with no surfaces, whose plane is held at this strain from the same composition's stress-free polar phase (positive is tensile). It can stretch and shear out of that plane. The polar phase's long axis is a, its polar and spacer layers alternate along b, and its polar axis is c. Space groups are those of the pure oxides. Each phase was tested for a plateau by relaxing its atoms further, towards 0.001 eV/Å, and then its cell if they moved, and any fall of over 0.5 meV per formula unit was kept. The cations are in one fixed quasi-random arrangement. Coordinations are Hoppe's effective ones, with their weighted bond lengths. PET-MAD tried each compensating vacancy or guest anion on each site in turn, separately in each stress-free phase. The search for the tetragonal phase leans against forms in which Hf and Zr lose their eighth bond, and of two searches for a sevenfold phase, one that keeps it whole is preferred to one that half collapses. Each rival phase is clamped to the same plane, in the lowest of the orientations that fit it best. The polar phase has the film's named orientation, and is listed again in its own lowest one, which is the fair match for its rivals. Lattices are in the first one's axes. The orientations that are tried follow the pure phase's shape and symmetry, so with dopants or vacancies an untried one can lie lower. The other methods keep the main one's orientations, which needn't be their lowest, as the functionals differ in how far they favour a denser one. A phase that wasn't found may last in an orientation that fits less well. Two cells' levels are lined up by the mean electrostatic potential at their O atoms. There is no vibrational, surface or interface energy.", "known_errors": ["The checks against measurements give mean differences, for r²SCAN+rVV10 unless another method is named. Our marks were set beforehand. A value's is in brackets, and changes between compositions or stresses have to be within 50% of their size, with 80% going the right way.", "The polar phase's lattice constants, against measured ones of HfO2 with Ce, Y or Zr and of ZrO2: 0.6% off on 16 values (mark 1%). This met our marks.", "The HSE06 gap, against a film of Hf0.5Zr0.5O2: 6% too high on 1 value (mark 10%). This met our marks.", "The tetragonal phase's energy over the monoclinic's at 0 K, against the heats of that change in hot HfO2 and ZrO2: 28% too high on 2 values (mark 30%); the change is 98% off. This missed our marks.", "Whether the dopants with which one lab found a high remanent polarisation (Y, La, Sr, Ba, Nd, Sm and Er) favour polar over monoclinic HfO2, at 6.25%, more than those with a low one (Al, Ga, In, Mg, Co and Ni): 42 of 42 pairs go the right way. This met our marks. The order within either group wasn't tested.", "Which way HfO2's phases move with more Y, Sr, Ba, Mg or Ce, against experiment: 5 of 6 go the right way. This met our marks. The wrong one is Mg's.", "Other dopants weren't checked, nor the effects of vacancies or strain.", "VASP's r²SCAN+rVV10 differs by 6% on 23 energies (of 36 meV per formula unit on average).", "In undoped crystals, on 33 energies (of 47 meV per formula unit on average), the differences from the RPA are 6% for r²SCAN+rVV10, 33% for r²SCAN, 13% for PBEsol, 35% for LDA and 50% for HSE06.", "A doped cell's stress-free phases are searched twice, the second time harder. So a lower form may remain.", "Another quasi-random arrangement of the dopants changed 84 energies between phases by 24% on average, and 28 meV per formula unit at most."], "doubts": ["Some of these results are doubtful; see the notes after them."], "phases": {"polar orthorhombic (Pca2₁)": {"search": "PET-MAD relaxed 17 starts, of which 17 kept this phase, and r²SCAN+rVV10 refined 1.", "lowest_sites_found": [{"what": "anion vacancy", "bonded_sites": ["Ba", "Hf", "Hf"], "nearest_dopant_A": 2.0}]}, "monoclinic (P2₁/c)": {"search": "PET-MAD relaxed 18 starts, of which 18 kept this phase, and r²SCAN+rVV10 refined 2.", "lowest_sites_found": [{"what": "anion vacancy", "bonded_sites": ["Ba", "Hf", "Hf"], "nearest_dopant_A": 2.1}]}, "antipolar orthorhombic (Pbca)": {"search": "PET-MAD relaxed 19 starts, of which 19 kept this phase, and r²SCAN+rVV10 refined 3.", "lowest_sites_found": [{"what": "anion vacancy", "bonded_sites": ["Ba", "Hf", "Hf"], "nearest_dopant_A": 2.0}]}, "tetragonal (P4₂/nmc)": {"search": "PET-MAD relaxed 19 starts, of which 19 kept this phase, and r²SCAN+rVV10 refined 4.", "lowest_sites_found": [{"what": "anion vacancy", "bonded_sites": ["Ba", "Hf", "Hf", "Hf"], "nearest_dopant_A": 2.0}]}, "non-polar orthorhombic (Pbcn)": {"search": "PET-MAD relaxed 2 starts, of which 0 kept this phase, and r²SCAN+rVV10 refined 1.", "not_found": "In r²SCAN+rVV10 it relaxed to a structure nearer to the monoclinic phase. It ended 0.22 Å rms from the pure monoclinic phase, with 0 atoms over 0.7 Å from its sites, and 33% of the way to the Pbcn phase. That end lies at +29.9 meV per formula unit from the polar phase."}, "best-oriented polar": {"search": "PET-MAD relaxed 20 starts, of which 20 kept this phase, and r²SCAN+rVV10 refined 2."}}, "notes_on_the_results": {"doubts": ["The cell that is listed as tetragonal is so only on average. It has distorted with the cell's own period, and only 55% of the Hf and Zr that could have eight bonds keep them. An undistorted tetragonal phase would lie higher."]}, "run_times": ["one phase's search with PET-MAD, and its r²SCAN+rVV10 relaxations in our DFT code, 5 runs (95 atoms): 402 to 1,576 s each on 4 vCPUs (AMD EPYC).", "one phase's search with PET-MAD, and its r²SCAN+rVV10 relaxations in our DFT code, 5 runs (95 atoms): 531 to 2,092 s each on 8 vCPUs (AMD EPYC).", "tighter r²SCAN+rVV10 relaxations of the phases in our DFT code, 6 runs (95 atoms): 55 to 193 s each on 8 vCPUs (AMD EPYC, Intel Xeon).", "one phase's r²SCAN+rVV10 relaxations in our DFT code as a clamped film, with starts and steps from PET-MAD, 6 runs (95 atoms): 107 to 572 s each on 8 vCPUs (AMD EPYC, Intel Xeon).", "r²SCAN+rVV10 single points in our DFT code, with a search for lower electronic states and Bader charges (95 atoms): 1,538 s on 8 vCPUs (AMD EPYC).", "the phases, bands and saddle relaxed again in r²SCAN, in our DFT code, with steps from PET-MAD (95 atoms): 6,263 s on 8 vCPUs (Intel Xeon).", "tighter r²SCAN relaxations of the phases in our DFT code (95 atoms): 394 s on 8 vCPUs (AMD EPYC).", "r²SCAN single points in our DFT code, with a search for lower electronic states (95 atoms): 1,216 s on 8 vCPUs (AMD EPYC).", "the phases, bands and saddle relaxed again in PBEsol, in our DFT code, with steps from PET-MAD (95 atoms): 2,346 s on 8 vCPUs (Intel Xeon).", "tighter PBEsol relaxations of the phases in our DFT code (95 atoms): 298 s on 8 vCPUs (Intel Xeon).", "PBEsol single points in our DFT code, with a search for lower electronic states (95 atoms): 362 s on 8 vCPUs (Intel Xeon).", "the phases, bands and saddle relaxed again in LDA, in our DFT code, with steps from PET-MAD (95 atoms): 3,326 s on 8 vCPUs (AMD EPYC).", "tighter LDA relaxations of the phases in our DFT code (95 atoms): 623 s on 8 vCPUs (Intel Xeon).", "LDA single points in our DFT code, with a search for lower electronic states (95 atoms): 587 s on 8 vCPUs (Intel Xeon).", "HSE06 single points in our DFT code, with a search for lower electronic states (95 atoms): 78 s on one H100."]}